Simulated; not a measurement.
{"formula": "Sr2CuSi", "space_group": "R3m", "property": "one free layer's structure and bands, and the energy to peel it off the crystal", "method": {"name": "r²SCAN+rVV10", "program": "dft", "known_error": "Layers with moments or a Hubbard U are all but untested against measurement, and in our tests of r²SCAN+rVV10 on others its exfoliation energies lay within the wide scatter of measurements for three crystals and 35% under the one measurement for a fourth, and of gapless layers only graphene has been compared, whose work function it put 0.3 eV too low."}, "notes": ["Energies are for each Å² that the layer has in the crystal.", "The layer's values leave out spin–orbit coupling.", "r²SCAN can give a metal moments that the real one lacks, so the layer's may be false, and so may the bands that it has with them.", "The layer was relaxed with about 14 Å of vacuum between its images, keeping its symmetry, and wasn't tested for distortions or unstable vibrations. Its cell is converged to about 0.3% by its stress, with any steps made between relaxations in fixed cells.", "The space group and the ground state are the bulk crystal's, as are the sizes of the errors in the later notes, though their warnings about the method hold for the layer too."], "caution": "Some of these results are doubtful; see the notes after them.", "structure": {"free_layer": {"layer_group_in_its_standard_setting": "p-6m2", "cell": {"a": 4.297, "b": 4.297, "gamma": 120.0}, "columns": ["element", "x", "y", "height_Å"], "atoms": [["Sr", 0.0, 0.0, -1.96], ["Sr", 0.0, 0.0, 1.96], ["Cu", 0.3333, 0.6667, 0.0], ["Si", 0.6667, 0.3333, 0.0]], "relaxed_in": "r²SCAN+rVV10"}, "bulk_crystal": {"cell": {"a": 4.215, "c": 24.457}, "sites": [["Sr", "3a", 0, 0, 0], ["Sr", "3a", 0, 0, 0.1699], ["Cu", "3a", 0, 0, 0.4182], ["Si", "3a", 0, 0, 0.7518]], "relaxed_in": "r²SCAN+rVV10", "starting_structure": "a calculated one from the Alexandria database"}}, "values": {"exfoliation_energy_meV_per_Å2": 53.1, "exfoliation_energy_meV_per_atom": 204, "layer_band_gap_eV": 0.0, "layer_states_at_fermi_level_per_eV_per_atom": 1.07, "layer_work_function_eV": 3.04, "layer_magnetic_order": "ferromagnetic", "layer_net_moment_μB_per_formula_unit": 0.68, "layer_thickness_between_outermost_nuclei_Å": 3.92, "layer_strain_when_freed_percent": 1.9, "layer_spacing_in_the_crystal_Å": 8.15, "shortest_contact_between_layers_Å": 4.68}, "ground_state": {"method": "r²SCAN+rVV10", "program": "dft", "energy_above_hull_meV_per_atom": 19, "magnetic_order": "none"}, "notes_on_the_results": {"notes": ["Those differ slightly, which adds to the error of any difference between the runs, and can by itself fail a check.", "Unlike the crystal, the free layer has moments, from a start with parallel spins, which alone was tried.", "The shortest contact between the crystal's layers is Sr–Sr, which may be partly a chemical bond, unlike those in the van der Waals crystals of our tests."]}, "run_times": {"this_property": ["r²SCAN+rVV10 single point (4 atoms, 1,352 k-points): 39 s on 4 vCPUs (AMD EPYC).", "r²SCAN+rVV10 single point (4 atoms, 1,352 k-points): 21 s on 16 vCPUs (AMD EPYC).", "r²SCAN+rVV10 single point, 4 runs (4 atoms, 169 k-points, cell with vacuum): from 20 s to 83 s (spin-polarised) on 4 vCPUs (AMD EPYC), summing to 4.1 min.", "r²SCAN+rVV10 relaxation in a fixed cell, 4 runs (4 atoms, 169 k-points, spin-polarised, cell with vacuum): from 43 s (3 steps) to 78 s (4 steps) on 16 vCPUs (AMD EPYC), summing to 4.0 min.", "r²SCAN+rVV10 single point with band energies (4 atoms, 169 k-points, bands at 90 k-points, spin-polarised, cell with vacuum): 45 s on 16 vCPUs (AMD EPYC).", "Together these used 1.7 vCPU-hours."]}}